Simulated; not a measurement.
{"formula": "C12H4F6", "space_group": "C2/c", "property": "effective masses", "method": {"name": "r²SCAN+rVV10 without spin–orbit coupling or phonons, as the bare bands' conductivity masses, averaged over each edge's carriers at 300 K", "program": "The DFT code and BoltzTraP2 26.3.1"}, "notes": ["A carrier's mass is the harmonic mean over directions.", "The distance to the next band is the least at one k-point, among the states within 0.1 eV of the edge.", "Values are capped at 50 mₑ. A heavier mass is only rough, and the interpolation's noise can make it far too light.", "Coordinates of k are in the reciprocal axes of the conventional cell.", "The remaining notes are on the crystal's structure and ground state.", "In a crystal of molecules, the gap in r²SCAN+rVV10 was typically 35 to 45% narrower than by G₀W₀ in our tests."], "values": {"electron_mass_mₑ": 11, "electron_masses_by_direction_mₑ": {"along c": 5.4, "along b": 14, "normal to the bc plane": "over 50"}, "electron_density_of_states_mass_mₑ": 11, "effective_density_of_conduction_states_at_300_K_per_cm3": 9.7e+20, "conduction_bottom_at": "near k = (0, 0.49, 0)", "distance_to_the_next_conduction_band_eV": 0.0, "hole_mass_mₑ": 3.1, "hole_masses_by_direction_mₑ": {"along c": 1.1, "along b": 36, "normal to the bc plane": "over 50"}, "hole_density_of_states_mass_mₑ": 8.9, "effective_density_of_valence_states_at_300_K_per_cm3": 6.7e+20, "valence_top_at": "zone-boundary point k = (1, 0, 0)", "distance_to_the_next_valence_band_eV": 0.19}, "structure": {"cell": {"a": 12.866, "b": 6.195, "c": 11.979, "beta": 110.64}, "sites": [["C", "8f", 0.0364, 0.0307, 0.2145], ["C", "8f", 0.0368, 0.197, 0.1362], ["C", "8f", 0.1014, 0.1977, 0.0654], ["C", "8f", 0.1082, 0.1405, 0.7184], ["C", "8f", 0.1678, 0.0187, 0.0729], ["C", "8f", 0.1744, 0.1524, 0.6494], ["H", "8f", 0.097, 0.328, 0.0039], ["H", "8f", 0.2281, 0.2893, 0.6545], ["F", "8f", 0.0332, 0.3623, 0.3744], ["F", "8f", 0.1131, 0.3032, 0.7934], ["F", "8f", 0.2276, 0.0086, 0.0011]], "relaxed_in": "r²SCAN+rVV10", "starting_structure": "a measured one from the Crystallography Open Database"}, "ground_state": {"method": "r²SCAN+rVV10", "program": "dft", "energy_above_hull_meV_per_atom": 293, "magnetic_order": "none"}, "notes_on_the_results": {"notes": ["Electrons, whose edge lies at a point near k = (0, 0.49, 0): 5.37 mₑ along c, 14.0 along b and 74 normal to the bc plane, with a harmonic mean of 11.1. Their density-of-states mass, with all bands and valleys, is 11.5 mₑ. At the edge's own wavevector, the next band lies 0.13 eV higher. Among the states within 0.1 eV of the edge, that vertical distance falls to zero.", "Holes, whose edge lies at the zone-boundary point k = (1, 0, 0): 1.08 mₑ along c, 35.9 along b and 160 normal to the bc plane, with a harmonic mean of 3.14. Their density-of-states mass, with all bands and valleys, is 8.90 mₑ. At the edge's own wavevector, the next band lies 0.40 eV lower. Among the states within 0.1 eV of the edge, that vertical distance falls to about 0.19 eV.", "The remaining notes are on the crystal's structure and ground state.", "Its volume ends 5% smaller than in the measured structure from which it began. The calculation leaves out thermal and zero-point expansion."], "on_the_method": {"known_error": "We have no test on crystals of molecules or on bands as narrow as its electrons' and holes', whose masses depend strongly on the functional, and whose real carriers often hop as small polarons."}}, "run_times": {"this_property": ["r²SCAN+rVV10 single point with band energies, 7 runs (44 atoms, 24 k-points): from 4 s (bands at 1 k-point) to 97 s (bands at 320 k-points) on 16 vCPUs, summing to 4.8 min.", "BoltzTraP2, band interpolation and Boltzmann transport (44 atoms, 6 bands, 792 irreducible k-points): 19 s on 4 vCPUs (AMD EPYC).", "Together these used 78 vCPU-minutes."]}}